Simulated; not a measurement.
{"formula": "Zr2Nb4C3As3", "space_group": "C2/c", "property": "electric field gradients and quadrupole couplings", "method": {"name": "r²SCAN", "program": "dft", "known_error": "In our tests on 74 crystals, 83 quadrupole couplings of various elements lay typically 10% from the measured ones, and within 25% four times in five, though small ones can be far off."}, "notes": ["The gradients are for atoms at rest. Vzz is the tensor's principal value of largest size. A coupling is the size of eQVzz/h, for the isotope's tabulated quadrupole moment Q (Stone, IAEA, INDC(NDS)-0833, 2021). A site's number counts its element's sites in the structure's order."], "caution": "Some of these results are doubtful; see the notes after them.", "structure": {"cell": {"a": 10.135, "b": 5.857, "c": 12.575, "beta": 105.57}, "sites": [["Zr", "8f", 0.0484, 0.0824, 0.8976], ["Nb", "8f", 0.1144, 0.4153, 0.093], ["Nb", "8f", 0.2196, 0.4175, 0.407], ["C", "4c", 0.25, 0.25, 0], ["C", "8f", 0.0842, 0.2525, 0.4999], ["As", "4e", 0, 0.5712, 0.25], ["As", "8f", 0.173, 0.0901, 0.2501]], "relaxed_in": "r²SCAN", "starting_structure": "a calculated one from the Open Quantum Materials Database"}, "values": {"sites": {"Zr": {"Vzz_1e21_V_per_m2": -2.4, "asymmetry": 0.31, "isotope": "91Zr", "quadrupole_coupling_size_MHz": 10.2, "highest_NQR_line_MHz": 3.01}, "Nb1": {"Vzz_1e21_V_per_m2": -1.75, "asymmetry": 0.94, "isotope": "93Nb", "quadrupole_coupling_size_MHz": 13.5, "highest_NQR_line_MHz": 2.08}, "Nb2": {"Vzz_1e21_V_per_m2": -1.86, "asymmetry": 0.88, "isotope": "93Nb", "quadrupole_coupling_size_MHz": 14.4, "highest_NQR_line_MHz": 2.25}, "C1": {"Vzz_1e21_V_per_m2": 0.21, "asymmetry": 0.26}, "C2": {"Vzz_1e21_V_per_m2": 0.24, "asymmetry": 0.09}, "As1": {"Vzz_1e21_V_per_m2": 6.48, "asymmetry": 0.34, "Vzz_axis": "along a", "isotope": "75As", "quadrupole_coupling_size_MHz": 48.7, "highest_NQR_line_MHz": 24.8}, "As2": {"Vzz_1e21_V_per_m2": 6.45, "asymmetry": 0.31, "Vzz_axis": "at 51° to its shortest bond (to Nb)", "isotope": "75As", "quadrupole_coupling_size_MHz": 48.5, "highest_NQR_line_MHz": 24.6}}}, "ground_state": {"method": "r²SCAN", "program": "dft", "energy_above_hull_meV_per_atom": 9, "magnetic_order": "none"}, "notes_on_the_results": {"notes": ["By Löwdin's projections, As1's p orbital along the axis of Vzz holds 1.19 electrons, and the two across it 1.27 each on average; As2's p orbital along the axis of Vzz holds 1.19 electrons, and the two across it 1.27 each on average. These counts move charge from anions to cations, so they compare only between sites with like neighbours, and to about 0.03 electron. In our tests an imbalance of under 0.2 electron followed the gradient poorly.", "At Zr, Nb1, Nb2, C1 and C2, a coarser mesh of k-points may change the gradient by up to a quarter, or by 0.04 × 10²¹ V/m² where it is small.", "Where the asymmetry is near 1, Vzz's sign and axis say little."]}, "run_times": {"this_property": ["r²SCAN single point with electric field gradients, 2 runs (24 atoms): 47 s (605 k-points) and 51 s (288 k-points) on 16 vCPUs (Intel Xeon).", "r²SCAN single point (24 atoms, 288 k-points): 70 s on 16 vCPUs (Intel Xeon).", "Together these used 45 vCPU-minutes."]}}